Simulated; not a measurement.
{"step": "MoCl5* → MoCl4* + Cl*", "covered_by": "Cl*, 8 in the cell, or 6.5 a nm²", "face": "tetragonal MoSi₂(112)", "about": "Part of a network of reactions for the thermal atomic layer deposition of MoSi2 on itself. The slab was cut from the crystal at rev-vdW-DF2's lattice (a = 3.215, c = 7.867 Å), and is 8.3 Å thick, with its lowest 57% of atoms held and Si outermost. In rev-vdW-DF2 it had the lowest surface energy of 19 endings of 9 low-index faces that aren't polar, each in its smallest cell, at chemical potentials midway between those of the film's equilibria with its two neighbouring solids. In rev-vdW-DF2's tests of this slab with Cl, CO and an adatom, a finer k-mesh than the energies' moved an energy of adsorption by up to 0.02 eV (1.8%), a wider cell (where the site was the same) by 0.03 eV (2.3%), and more held layers by 0.09 eV (7.4%), where the percentages are of those energies' mean size. Its outer atoms shift off their symmetric places, in patterns that lie within 0.02 eV a cell of one another. The film is taken to be this form of the crystal, though it may grow in another, or be amorphous.", "method": "Plane-wave PAW DFT in our DFT code. rev-vdW-DF2 made the structures and vibrations, from starts that learned potentials proposed, and r²SCAN+rVV10, optB88-vdW and RPBE are single points on those structures. optB88-vdW is close kin to rev-vdW-DF2, so their agreement shows little. RPBE has no dispersion, so it binds large fragments too weakly, to the slab and to each other. A star marks what is adsorbed. Energies are electronic, with no zero-point energy unless they say so. PET-MAD ran with D3 dispersion. The slab is Mo24Si60, with its lowest 48 atoms held, in a cell of 1.24 nm² by 25 Å, with a dipole correction. Its k-mesh is 2×2 shifted for structures and 3×3 for energies, which are extrapolated from a Gaussian smearing of 0.2 eV. Each energy had a search for lower electronic states. rev-vdW-DF2's also tested for a magnet, and the other methods have spin only where it found one. In a bond or a structure the slab's atoms are marked (s) and the layer's (l), and z is from the slab's highest atom under the layer alone. Atoms count as bonded within 1.22 times the sum of their covalent radii plus 0.1 Å, and hollows of different stacking aren't told apart. Wavenumbers are with the slab held still, so by the reduced mass the stretch of a bond to one of its atoms is too low, by up to about half where that atom is much the lighter. The layer is held still too, so the stretch of a heavy atom's bond to one of its light atoms can be several times too low. The layer's copies are spectators, and whatever the equation names is added to them. Every structure has that same count, which stay whole on the slab but are arranged anew, and its energy is taken against the layer alone, as its own search arranged it, which needn't be the lowest way. What is added can squeeze the spectators into the rest of a small cell, which can cost more than on a wide face at this coverage. Only a metal atom that is added, bare or in a complex, may bond to spectators, and not if one of its ligands is their like. Any other bond to one counts as another species, and so as another step. Whether such a layer would form, or last at a process's temperature, isn't tested here. Each reactant and product is at its lowest found, in a cell of its own with the whole layer. But MoCl5* was sought by landing the free molecule, so a lower form may lie behind a barrier. A path may pass through such a form, and the values still count from the given one.", "the_layer_alone_in_rev-vdW-DF2": {"copies_by_their_bonds": {"Cl to 1 Si": 6, "Cl to 1 Mo and 1 Si": 2}, "it_rebuilds_the_face": "It moves atoms of the slab by up to about 1.4 Å."}, "search": "The learned potential PET-MAD began 18 scans and 40 guesses with the bonds half made, tried tops in 64 further arrangements of the spectators, and refined the lowest. Another search began from a low pose of MoCl5* that DFT had relaxed. DFT tried only the lowest few paths, and a lower one may exist. Moves between sites, of the spectators too, are taken to be faster than the step.", "known_errors": ["Against 15 barriers of small molecules on Ru, Rh, Ir and NiAl, derived from measurements (three are those of functionals that match molecular beams, one of them RPBE), the mean absolute error was 0.41 eV (46% of the mean size) in rev-vdW-DF2, 0.50 (55%) in r²SCAN+rVV10, 0.35 (39%) in optB88-vdW and 0.16 (18%) in RPBE. On average rev-vdW-DF2 put the 7 from the gas 0.56 eV (77%) too low, the 5 splittings on the surface 0.29 eV (31%) too low and the 3 recombinations 0.28 eV (22%) too high. In rev-vdW-DF2, 29 differences between them of over 0.2 eV (0.87 on average) were 58% off, and 86% had the right sign. So rev-vdW-DF2 missed our pass mark (0.2 eV and 25%, with differences under 50% off and 85% right in sign). RPBE met it. Trends between faces are barely tested. No measured case had a halogen, a precursor or a large ligand, or was on Mo or a silicide.", "In all 26 whole reactions that were checked against tabulated enthalpies (of metal halides, carbonyls and RuO₄), all four methods put the way from the gaseous precursor to the film too far uphill, by a mean 1.6 to 1.9 eV a molecule (47% to 57% of the mean size). Their spread doesn't show this error, and how it's shared among the steps is unknown.", "That check is of clean faces. Among spectators only two values were checked, water's binding among O on Ru and CO's barrier to burning among O on Rh (with 0.44 of a layer, against the measured 0.5), and the mean absolute error was 0.18 eV (20% of the mean size) in rev-vdW-DF2, 0.33 (37%) in r²SCAN+rVV10, 0.18 (21%) in optB88-vdW and 0.27 (30%) in RPBE. These are too few for a pass.", "A lower arrangement may exist. A fragment that is no step's reactant has seldom had such a start.", "Of 161 random states and tops on covered faces, a search twice as long from another seed found one lower by over 0.1 eV for 29 (18%), by 1.12 eV at most, and only a higher one for 25. It found one for 1 of the 2 that had none.", "In 14 random cases with no spin in the narrower cells, VASP's r²SCAN+rVV10 gave the saddles' heights over their two ends within 0.008 eV of this program's on average (1.0% of their mean size), and 0.04 eV at worst."], "outcome": "The top is a saddle that was converged on DFT's forces, with a negative curvature along its mode. DFT relaxations from its two sides gave the structures before and after it. Those could stop at 0.05 eV/Å, so either may be a shelf and no true minimum. The saddle's mode hardly changes the reacting Mo–Cl distance, so it's mainly another motion, such as a turn, a slide or an approach to the slab.", "top_above_the_reactants_eV": {"covered": {"r²SCAN+rVV10": 1.98, "optB88-vdW": 1.82, "RPBE": 3.33}, "clean": {"rev-vdW-DF2": 0.09, "r²SCAN+rVV10": -0.04, "optB88-vdW": 0.01, "RPBE": -0.14}}, "top_above_the_free_molecule_eV": {"covered": {"r²SCAN+rVV10": 0.38, "optB88-vdW": 0.47, "RPBE": 3.73, "signs": "agree"}, "clean": {"rev-vdW-DF2": -3.4, "r²SCAN+rVV10": -3.79, "optB88-vdW": -3.44, "RPBE": -2.05}}, "rise_of_the_top_from_the_clean_face_eV": {"r²SCAN+rVV10": 4.17, "optB88-vdW": 3.91, "RPBE": 5.78, "signs": "agree"}, "entrance": "PET-MAD pressed the molecule through the layer onto the slab and lifted it off in several ways, and DFT relaxed only the highest point of the lowest one or two, with the height of its centre held and springs that keep its bonds from stretching far, which can raise it. A point whose layer then moved by over 0.8 Å is passed over, so the easiest way in may be lower. It lay 4.3 Å from the slab, and at 0.05 eV against the free molecule in rev-vdW-DF2. So no clear barrier over the gas was seen, but the potential may hide one further in. The layer moved by up to 0.3 Å in that relaxation, so a point further in may lie higher.", "rates": {"about": "By transition-state theory, at kT/h over the highest in free energy of the top and the two sides, with no tunnelling, diffusion or count of equivalent paths. Where two fragments meet, a constant is per site, and is to be multiplied by both coverages. The adsorbate's atoms vibrate harmonically on a rigid slab, with imaginary modes and those under 50 cm⁻¹ raised to that, which understates the entropy of what is loosely bound. They leave out the layer's own vibrations and the entropy of its arrangements. The products apart have no energy here, so no rise to them is counted.", "°C": [200, 300, 400], "forward": {"rev-vdW-DF2_zero_point_change_to_the_top_eV": 0.02, "rev-vdW-DF2_prefactor_over_the_top_at_300_°C_per_s": "9.3e+09", "log10_rate_constant_per_s": {"rev-vdW-DF2": [-7.3, -4.3, -2.2], "r²SCAN+rVV10": [-11.4, -7.7, -5.1], "optB88-vdW": [-9.7, -6.3, -3.9], "RPBE": [-25.7, -19.5, -15.2], "range": [18.4, 15.2, 13.0], "range_without_RPBE": [4.1, 3.4, 2.9]}}, "from_the_gas": {"about": "Of an ideal gas that is trapped at every collision, and then either leaves or takes this step, on 15 sites a nm². It assumes a free way to where the path begins, which may be a ready hole in the layer, so the real chance may be orders of magnitude lower.", "collisions_per_site_and_s_at_10_Pa": [4900.0, 4400.0, 4100.0], "log10_chance_per_collision_if_the_way_in_is_free": {"rev-vdW-DF2": [-12.6, -11.6, -10.9], "r²SCAN+rVV10": [-12.2, -11.2, -10.6], "optB88-vdW": [-13.2, -12.1, -11.3], "RPBE": [-47.8, -40.7, -35.7], "range": [35.6, 29.5, 25.1], "range_without_RPBE": [1.0, 0.9, 0.7]}}}, "in_rev-vdW-DF2": {"apart": {"MoCl5*": "Cl to 1 Si"}, "along_the_path": {"before": {"eV_against_the_top_on_the_structures_mesh": -0.92, "parting_Mo1–Cl3_Å": 2.6, "bonded": "Mo to 1 Mo and 3 Si; Cl to 1 Si (×2); Cl to 1 Mo and 1 Si (×2)"}, "top": {"eV_against_the_top_on_the_structures_mesh": 0.0, "parting_Mo1–Cl3_Å": 3.84, "bonded": "Mo to 1 Mo and 4 Si; Cl to 1 Si (×2); Cl to 1 Mo and 1 Si (×2)"}, "after": {"eV_against_the_top_on_the_structures_mesh": -0.06, "bonded": "Mo to 1 Mo and 4 Si; Cl to 1 Si (×2); Cl to 1 Mo and 1 Si (×2)"}}, "at_the_top": {"bonds_to_the_slab_Å": {"Mo1–Si(s)": [2.44, 2.56, 2.69, 2.77], "Mo1–Mo(s)": [2.8], "Cl2–Si(s)": [2.18], "Cl3–Si(s)": [2.16], "Cl3–Mo(s)": [2.4], "Cl4–Si(s)": [2.23], "Cl5–Si(s)": [2.51], "Cl5–Mo(s)": [2.57]}, "own_bonds_Å": {"Mo1–Cl2": 2.61, "Mo1–Cl4": 2.91, "Mo1–Cl5": 2.63, "Mo1–Cl6": 2.33}, "bader_charge_e": -2.02, "bader_charges_e": {"Mo1": 0.84, "Cl2": -0.61, "Cl3": -0.66, "Cl4": -0.6, "Cl5": -0.51, "Cl6": -0.48}, "work_function_eV": {"the_layer_alone": 5.66, "with_it": 5.82}, "wavenumbers_cm-1": "58 79 111 122 129 141 153 166 170 182 197 234 240 250 286 293 347 373", "to_the_nearest_spectators_Å": ["Cl3–Cl(l) 3.01", "Cl2–Cl(l) 3.07", "Cl6–Cl(l) 3.21"], "structure_Å": "Mo1 0.00 0.00 0.18; Cl2 -2.01 1.22 1.30; Cl3 -0.99 -3.71 0.05; Cl4 -1.73 -1.66 1.83; Cl5 1.78 -1.93 0.40; Cl6 0.92 0.36 2.29; Si(s) 0.19 -0.65 -2.42; Mo(s) -0.54 1.78 -1.91; Si(s) -1.65 -1.70 -0.40; Si(s) 1.92 0.94 -1.22; Si(s) -2.51 0.70 -0.76; Mo(s) -0.43 -4.81 -2.01; Mo(s) 2.67 -1.38 -1.95; Si(s) 1.84 -3.76 -1.32; Cl(l) -1.92 -6.27 1.34; Cl(l) -1.82 4.29 1.44; Cl(l) 1.25 3.43 1.40"}}, "notes": ["MoCl5* is bound differently on the clean face (Mo to 2 Mo and 2 Si; Cl to 1 Si (×4)), so the two faces' values are of unlike states.", "Past the top further bonds part, to give MoCl3* + 2 Cl*, so the path doesn't end at the equation's products.", "Where a top lies below the reactants or the products, the barrier is only the rise to the higher of those.", "In RPBE the reactant lies above the free molecule at this structure, so barriers and rates from that state mean little there."], "doubts": ["Some of these results are doubtful; see the notes after them."], "notes_on_the_results": {"doubts": ["MoCl5*, with the layer, moves an atom of the slab by about 1.36 Å, so it doesn't simply lie on the face as that was cut.", "In rev-vdW-DF2 2 of 6 starts of MoCl5* didn't stay as they were. The lowest of those moved an atom of the surface by 2.3 Å, 0.13 eV above the given state.", "In rev-vdW-DF2 2 of 5 starts of MoCl5* on the clean face didn't stay as they were. The lowest of those became MoCl* + 4 Cl*, 2.13 eV below the given state, which may be short-lived.", "On a rigid slab the saddle has no imaginary mode, so its lowest one is left out of the rates.", "The top, with the layer, moves an atom of the slab by about 1.17 Å, so it doesn't simply lie on the face as that was cut."]}, "run_times": ["a search for a fragment's layers with the learned potential PET-MAD (102 atoms): 1,778 s on 16 vCPUs (AMD EPYC).", "anneals by molecular dynamics, and relaxations with a learned potential, and not DFT (92 atoms): 120 s on one shared H100.", "relaxations with a learned potential, and not DFT (92 atoms): 1 s on one shared H100.", "rev-vdW-DF2 relaxation of a slab in our DFT code, 5 runs (92 atoms): 47 to 83 s each on 16 vCPUs (AMD EPYC).", "rev-vdW-DF2 single point on a slab in our DFT code, with a search for lower electronic states, 3 runs (92 to 98 atoms): 47 to 234 s each on 16 vCPUs (AMD EPYC, Intel Xeon).", "a search for a fragment's poses with the learned potential PET-MAD (90 atoms): 1,091 s on 16 vCPUs (AMD EPYC).", "a search for a step's saddles with the learned potential PET-MAD, 3 runs (90 to 98 atoms): 1,199 to 1,521 s each on 16 vCPUs (AMD EPYC).", "a search for a fragment's poses among spectators with the learned potential PET-MAD (98 atoms): 2,108 s on 16 vCPUs (Intel Xeon).", "rev-vdW-DF2 search for a saddle and its ends in our DFT code, with the learned potential PET-MAD choosing the steps, 2 runs (98 atoms): 997 to 1,169 s each on 16 vCPUs (AMD EPYC, Intel Xeon).", "r²SCAN+rVV10 single point on a slab in our DFT code, with a search for lower electronic states, 2 runs (92 to 98 atoms): 77 to 179 s each on 16 vCPUs (AMD EPYC, Intel Xeon).", "optB88-vdW single point on a slab in our DFT code, with a search for lower electronic states, 2 runs (92 to 98 atoms): 32 to 35 s each on 16 vCPUs (AMD EPYC).", "RPBE single point on a slab in our DFT code, with a search for lower electronic states, 2 runs (92 to 98 atoms): 29 to 33 s each on 16 vCPUs (AMD EPYC).", "rev-vdW-DF2 force constants of an adsorbate by finite differences in our DFT code (98 atoms): 572 s on 16 vCPUs (Intel Xeon)."]}